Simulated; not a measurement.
{"formula": "Cs2LiAlH6", "space_group": "P-3m1", "property": "band gap", "method": {"name": "HSE06, without phonons or spin–orbit coupling, but for the values that name the coupling", "program": "dft", "known_error": "In our tests on 150 semiconductors to which it gave 1 to 4 eV, HSE06 missed the measured gap by 0.3 eV on average, and was up to about 1 eV too narrow in ionic ones."}, "values": {"band_gap_eV": 3.74, "gap_type": "indirect", "valence_top_at": "M", "conduction_bottom_at": "Γ", "least_direct_gap_eV": 3.79, "least_direct_gap_at": "Γ", "band_gap_with_spin_orbit_eV": 3.74}, "structure": {"cell": {"a": 6.175, "c": 4.92}, "sites": [["Cs", "2d", "1/3", "2/3", 0.2458], ["Li", "1a", 0, 0, 0], ["Al", "1b", 0, 0, 0.5], ["H", "6i", 0.1311, 0.8689, 0.7175]], "relaxed_in": "r²SCAN", "starting_structure": "a calculated one, made by putting other elements into a structure from the Materials Project or the Crystallography Open Database and relaxing it with the learned potential PET-OMat"}, "ground_state": {"method": "r²SCAN", "program": "dft", "energy_above_hull_meV_per_atom": 0, "band_gap_eV": 3.29, "magnetic_order": "none"}, "notes_on_the_results": {"notes": ["Spin–orbit coupling doesn't change the gap in r²SCAN on this structure, and so is taken not to change HSE06's."]}, "run_times": {"this_property": ["HSE06 single point with band energies (10 atoms, 36 k-points, bands at 2 k-points): 9 s on 16 vCPUs (AMD EPYC).", "r²SCAN+SOC single point with band energies (10 atoms, 80 k-points, with a search for the band edges over many further k-points): 5 s on 16 vCPUs (AMD EPYC).", "Together these used 3.7 vCPU-minutes.", "Of these, the runs added for a study of the band edges with spin–orbit coupling (methods run: r²SCAN+SOC) used 80 vCPU-seconds.", "A calculation may also rest on runs that weren't added for it."]}}